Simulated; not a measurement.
{"defect": "a vacancy of Si", "place": "0.7 Å into the Si from interface 1, Si(111) under Si₃N₄", "stack": "Si₃N₄ on Si(111)", "series": ["the Si vacancy in a stack of Si₃N₄ on Si(111), by its depth at interface 1, Si(111) under Si₃N₄"], "model": "The clean cell has 280 atoms and is 11.5 × 13.3 Å in the plane. It repeats 15 Å of Si and 12 Å of amorphous Si₃N₄, with no vacuum. In the plane the Si has r²SCAN's lattice constant (a = 5.444 Å). The film is one small network of about 2.8 g/cm³, which stands in for the glass. 15% of its atoms are H, which its band edges and permittivity leave out. The channel's atoms with one, two and three bonds to N number 11, 0 and 0 at interface 1, and 11, 0 and 0 at interface 2. The cell has one twofold N atom and one fourfold N atom. The cell is one of 48 networks that were annealed by switching bonds under a model of springs, with 25 H atoms on chosen sorts of site. The learned potential PET-MAD relaxed the lowest, and r²SCAN chose among eight for a low energy, a clean gap, a small field in the channel and a usual density. The cell was aged until 47 anneals and pushes with PET-MAD proposed nothing that r²SCAN put 0.01 eV lower. r²SCAN then relaxed its atoms and its period. A real interface has many local structures, and this is only one.", "method": "Plane-wave PAW DFT in our DFT code, with waves that fade out about a cutoff of 510 eV and end at 561, the one k-point (¼, ¼, ¼) and 0.01 eV of Gaussian smearing. The meta-GGA r²SCAN and the screened hybrid HSE06 each relaxed all the atoms, at a fixed lattice. The learned potential PET-MAD, which knows no charge, relaxed 72 starts near this site and proposed 24 forms. Rough neutral single points, and then the relaxed states' orbitals, suggested which charges could be stable with the Fermi level between about -1.5 and 2.7 eV on HSE06's scale below. No charge past ±4 was tried, nor past ±2 in a cell that differs from the clean one only by an O atom or an added H. r²SCAN relaxed the likeliest forms, and some that were built by rule, with the charge +4, +3, +2, +1, 0, −1, −2, −3 or −4. In each charge that it held, it also relaxed any new form among the lowest two that another learned potential found from those forms and 32 or more distortions. That search had two rounds, whose starts and forms are counted together, repeats included. The second had more and other distortions, and handed up to twice as many forms to r²SCAN. HSE06 relaxed the lowest of them and further starts, with the charge +2, +1, 0, −1 or −2. Each charge's lowest state was then solved again, in every functional, with a free spin and a search for lower electronic states. A charge counts only if it stays at the defect. Its periodic images are removed by this study's own solution of Komsa and Pasquarello's model, with a Gaussian charge and a fitted dipole between layers of calculated permittivity, lined up at the far atoms. As a check, HSE06 relaxed each state again in a cell of twice the area, without that search. A layer's band edges are calculated apart, in the same functional on a k-mesh, and lined up by the potential at its inner atoms. They are the bulk material's, and lack a thin layer's confinement, though a monolayer's are those of the lone sheet. A crystal's have r²SCAN's shift from spin–orbit coupling, which nothing else has, and a glass's lie in the tails of its bands. No energy has vibrations or temperature.", "known_errors": "Against 10 measured levels of dangling bonds at Si and SiC under SiO₂, HSE06 was 0.58 eV off on average (28% of the gap). That failed our check, as it did no better between like cases than predicting no change. On Si its +1/0 levels were on average 0.31 eV too low (28%), and its 0/−1 levels 0.13 eV too high (12%). On SiC those of a C adatom over a second-layer C, which may not be the measured centre, were 2.01 eV too high (62%). Against 46 measured levels of main-group defects in bulk crystals, placed in the middle of such stacks' channels, HSE06 gave a value for 43, and was 0.13 eV off on average (7% of the gap). That missed our marks, but beat predicting no change between like cases. Against 24 measured levels of transition metals placed likewise, HSE06 was 0.18 eV off on average (13% of the gap). That passed our check. Against 9 measured levels in insulators, which are less surely assigned, HSE06 gave a value for 7, and was 0.54 eV off on average (8% of the insulator's calculated gap), mostly too low. That missed our marks, but beat predicting no change between like cases. Against 36 measured valence offsets at insulators, HSE06 was 0.73 eV off on average (36% of their size), mostly too low. That missed our marks, but beat predicting no change between like cases. HSE06's isotropic hyperfine couplings were a median of 22% from 9 measured ones. That missed our marks, but beat predicting no change between like cases. This stack's HSE06 barrier for holes from Si into amorphous Si₃N₄, as a mean over its interfaces, is 0.50 eV (26%) under the median of 5 laboratories' measurements. This stack's HSE06 barrier for electrons from the valence edge of Si into amorphous Si₃N₄, as a mean over its interfaces, is 0.13 eV (4%) under one laboratory's measurement. At the nitride's K centre (a dangling bond on Si with three N behind it), HSE06 had the neutral's spin on that Si, as measured, at 6 of 6 sites, and the measured negative U at 2 of 6 sites (with no value at 1). The mean of its two levels was 1.22 eV too low (27% of the gap). This is no independent check. A 4×4 k-mesh moved r²SCAN's formation energies of seven defects by up to 0.03 eV (about 1%) in a stack on Si that is 12 Å wide, and a Si vacancy's by 0.18 eV (about 5%) in one of 11 Å. The search for forms had one round unless the method says two, and it can miss a lower one, above all in a glass. After one round, a harder search put some charge over 0.1 eV lower in r²SCAN in 18 of 70 random defects, by 0.55 eV on average (19% of those formation energies) and up to 1.3. After two, a third round did so in 8 of 50 others, by 0.47 eV on average (23% of those formation energies) and up to 1.0. A state with fewer than two unpaired electrons had our DFT code's light search for lower electronic states, and its standard one lowered none of 180 such states. In 139 defects, VASP's r²SCAN levels on the same structures differed by 0.02 eV on average (0.8% of the first layer's HSE06 gap).", "notes": ["In r²SCAN charge 0 lies 0.41 eV lower, by its relaxation alone, once the defect has moved to a site nearby, which isn't counted here.", "In r²SCAN charge −1 lies 0.44 eV lower, by its relaxation alone, once the defect has moved to a site nearby, which isn't counted here.", "In HSE06's charge +2 and +1 a neighbouring Si has moved into the vacant site and left its own, which makes another defect. So a level between such a charge and another joins two different defects.", "In HSE06 these atoms have left their sites in the clean stack, by up to 2.0 Å: in charge +2, Si102 and N276; in charge +1, N276. The energies and levels of such a charge include that rearrangement.", "At a level outside the gap of Si, one of the two charges would in time give its carrier to those bands. It stays at the defect here, since this thin cell's gap is wider or its own atoms hold it."], "conventions": "Edges, levels and orbitals count from each functional's own valence edge of Si, where that layer comes nearest to the defect. A formation energy has the Fermi level there, and exchanges atoms with Si. A solid element has its r²SCAN structure, a dense k-mesh, and no spin unless it's Cr, Mn, Fe, Co or Ni. Atoms keep their numbers in the clean stack. The near atoms' places count from the defect's centre, with z across the layers. Each is at its periodic image nearest that, so a bond may cross the cell's edge. An IAO charge is an atom's charge in our DFT code's intrinsic atomic orbitals. A distortion includes any shift of whole layers against each other, which so small a cell can exaggerate.", "the_site_in_the_clean_stack_in_HSE06": {"atoms": [{"atom": "Si111", "bonds_angstrom": ["N 1.715", "Si 2.333", "Si 2.381", "Si 2.392"], "bond_angles_degrees": [93.5, 106.6, 111.9, 113.5, 114.5, 116.5], "iao_charge": 0.48}], "distances_between_its_neighbours_angstrom": [2.98, 3.47, 3.5, 3.83, 3.92, 3.94]}, "band_edges_eV": {"HSE06": {"Si": {"valence": 0.0, "conduction": 1.13}, "amorphous Si₃N₄": {"valence": -1.49, "conduction": 2.95}}, "HISS": {"Si": {"valence": 0.0, "conduction": 1.41}, "amorphous Si₃N₄": {"valence": -1.77, "conduction": 3.5}}, "TASK": {"Si": {"valence": 0.0, "conduction": 1.0}, "amorphous Si₃N₄": {"valence": -1.38, "conduction": 3.13}}, "r²SCAN": {"Si": {"valence": 0.0, "conduction": 0.76}, "amorphous Si₃N₄": {"valence": -1.16, "conduction": 2.4}}, "G₀W₀ from HSE06, in the bulk crystal, on HSE06's scale, with no like correction to the defect's levels": {"known_error": "G₀W₀'s edges aren't shown to be better than the hybrids'. It has no vertex terms or vibrations, its gap of Si is 1.41 eV, or 26% over the 1.12 measured at room temperature, and a start from r²SCAN made seven crystals' gaps 6 to 15% narrower.", "Si": {"valence": -0.55, "conduction": 0.86}}}, "lowest held charges as the Fermi level rises through the gap of Si": {"HSE06": ["+2", "+1", "0", "−1"], "HISS": ["+2", "+1", "0", "−1"], "TASK": ["+2", "+1", "0", "−1"], "r²SCAN": ["+2", "0", "−1"]}, "charge_transition_levels": [{"charges": "+2/+1", "eV": {"HSE06": 0.45, "HISS": 0.56, "TASK": 0.01, "r²SCAN": 0.12}, "against Si": {"in the gap": ["HSE06", "HISS", "TASK", "r²SCAN"]}, "in_HSE06": {"both_charges_can_be_the_lowest": true, "mass_weighted_distortion_angstrom_root_u": 4.3, "note": "The two charges differ in their bonds, so the distortion and any relaxation energy include that rebonding, which may have a barrier.", "from the edges of Si, eV": {"over_valence": 0.45, "under_conduction": 0.67}, "from the edges of amorphous Si₃N₄, eV": {"over_valence": 1.94, "under_conduction": 2.5}, "at the fixed atoms of charge +2": {"vertical_level_eV": 1.07, "relaxation_energy_eV": 0.62}, "at the fixed atoms of charge +1": {"vertical_level_eV": -0.17, "relaxation_energy_eV": 0.62}, "eV in a cell of twice the area": 0.44}}, {"charges": "+2/0", "eV": {"HSE06": 0.48, "HISS": 0.66, "TASK": 0.03, "r²SCAN": 0.1}, "against Si": {"in the gap": ["HSE06", "HISS", "TASK", "r²SCAN"]}}, {"charges": "+1/0", "eV": {"HSE06": 0.5, "HISS": 0.76, "TASK": 0.04, "r²SCAN": 0.09}, "against Si": {"in the gap": ["HSE06", "HISS", "TASK", "r²SCAN"]}, "in_HSE06": {"both_charges_can_be_the_lowest": true, "mass_weighted_distortion_angstrom_root_u": 11.4, "note": "The two charges differ in their bonds, so the distortion and any relaxation energy include that rebonding, which may have a barrier.", "from the edges of Si, eV": {"over_valence": 0.5, "under_conduction": 0.63}, "from the edges of amorphous Si₃N₄, eV": {"over_valence": 1.99, "under_conduction": 2.46}, "at the fixed atoms of charge +1": {"vertical_level_eV": 1.22, "relaxation_energy_eV": 0.72}, "eV in a cell of twice the area": 0.37}}, {"charges": "0/−1", "eV": {"HSE06": 0.79, "HISS": 1.0, "TASK": 0.59, "r²SCAN": 0.58}, "against Si": {"in the gap": ["HSE06", "HISS", "TASK", "r²SCAN"]}, "in_HSE06": {"both_charges_can_be_the_lowest": true, "from the edges of Si, eV": {"over_valence": 0.79, "under_conduction": 0.34}, "from the edges of amorphous Si₃N₄, eV": {"over_valence": 2.28, "under_conduction": 2.17}, "at the fixed atoms of charge 0": {"vertical_level_eV": 0.98, "relaxation_energy_eV": 0.19}, "at the fixed atoms of charge −1": {"vertical_level_eV": 0.61, "relaxation_energy_eV": 0.18}, "eV in a cell of twice the area": 0.84}}, {"charges": "−1/−2", "eV": {"HSE06": 1.3, "HISS": 1.7, "TASK": 1.12, "r²SCAN": 1.05}, "against Si": {"over the conduction edge": ["HSE06", "HISS", "TASK", "r²SCAN"]}, "in_HSE06": {"both_charges_can_be_the_lowest": true, "from the edges of Si, eV": {"over_valence": 1.3, "under_conduction": -0.18}, "from the edges of amorphous Si₃N₄, eV": {"over_valence": 2.79, "under_conduction": 1.65}, "at the fixed atoms of charge −2": {"vertical_level_eV": 0.99, "relaxation_energy_eV": 0.32}, "eV in a cell of twice the area": 1.25}}], "U = E(q+1) + E(q−1) − 2E(q), in eV, by q": {"+1": {"HSE06": 0.05, "HISS": 0.21, "TASK": 0.02, "r²SCAN": -0.03}, "0": {"HSE06": 0.29, "HISS": 0.23, "TASK": 0.55, "r²SCAN": 0.49}, "−1": {"HSE06": 0.51, "HISS": 0.7, "TASK": 0.53, "r²SCAN": 0.48}}, "charge_states": [{"charge": "+2", "formation_energy_eV": {"HSE06": 2.99, "HISS": 3.06, "r²SCAN": 3.52}, "in_HSE06": {"net_spin_moment_mu_B": 0, "atoms": [{"atom": "N276", "bonds_angstrom": {"Si187": 1.88, "Si102": 1.884, "Si110": 1.971, "Si109": 1.998}, "bond_angles_degrees": [86.0, 87.2, 112.1, 114.0, 116.9, 138.0], "iao_charge": -0.91, "iao_charge_in_the_clean_stack": -1.11}, {"atom": "Si102", "bonds_angstrom": {"N276": 1.884, "Si90": 2.512, "Si100": 2.522, "Si99": 2.536}, "bond_angles_degrees": [95.5, 97.9, 107.6, 112.0, 121.3, 122.5], "iao_charge": 0.35, "iao_charge_in_the_clean_stack": -0.11}, {"atom": "Si100", "bonds_angstrom": {"Si88": 2.443, "Si119": 2.454, "Si116": 2.492, "Si102": 2.522}, "bond_angles_degrees": [91.0, 96.4, 110.8, 111.1, 115.3, 126.7], "iao_charge": -0.08, "iao_charge_in_the_clean_stack": -0.11}, {"atom": "Si99", "bonds_angstrom": {"Si114": 2.319, "Si87": 2.387, "Si112": 2.455, "Si102": 2.536}, "bond_angles_degrees": [92.6, 96.1, 102.5, 109.1, 118.1, 136.3], "iao_charge": -0.08, "iao_charge_in_the_clean_stack": -0.1}, {"atom": "Si109", "bonds_angstrom": {"N147": 1.72, "N276": 1.998, "Si97": 2.43, "Si103": 2.442}, "bond_angles_degrees": [83.3, 108.7, 109.9, 110.2, 120.4, 120.7], "iao_charge": 0.76, "iao_charge_in_the_clean_stack": 0.46}, {"atom": "Si110", "bonds_angstrom": {"N238": 1.781, "N276": 1.971, "Si106": 2.41, "Si98": 2.625}, "bond_angles_degrees": [84.6, 102.5, 105.1, 119.0, 121.2, 124.2], "iao_charge": 0.73, "iao_charge_in_the_clean_stack": 0.43}, {"atom": "Si215", "bonds_angstrom": {"N241": 1.593, "N165": 1.722, "N254": 1.747, "N266": 2.065}, "bond_angles_degrees": [86.3, 89.2, 100.7, 116.0, 122.2, 130.1], "iao_charge": 1.44, "iao_charge_in_the_clean_stack": 1.46}], "distances_across_the_defect_angstrom": {"N276–Si102": 1.88, "Si102–Si100": 2.52, "Si102–Si99": 2.54, "Si100–Si99": 3.74, "N276–Si99": 3.87, "N276–Si100": 3.87}, "new_bonds_angstrom": {"Si99–Si102": 2.54, "Si100–Si102": 2.52, "Si102–N276": 1.88, "Si109–N276": 2.0, "Si110–N276": 1.97, "Si215–N266": 2.07}, "broken_bonds_angstrom": {"Si102–Si109": 3.22, "Si102–Si110": 3.23, "Si215–N276": 4.08}, "largest_move_of_a_host_atom_angstrom": {"within 5 Å": 1.98, "beyond": 0.34}, "included_correction_for_periodic_images_eV": 0.31, "near_atoms_angstrom": {"Si102": [0.02, -0.59, -0.75], "N276": [-0.07, -2.12, 0.35], "Si99": [-1.82, 1.15, -0.75], "Si100": [1.92, 1.06, -0.6], "Si187": [-0.21, -2.52, 2.18], "Si90": [-0.04, -1.76, -2.97], "Si109": [-1.81, -3.08, 0.14], "Si110": [1.56, -3.22, 0.33], "H166": [-1.46, 0.96, 3.36], "Si88": [1.95, 1.31, -3.03], "N241": [2.11, 0.1, 3.23], "Si215": [0.64, -0.09, 3.81], "Si116": [1.75, 3.49, -0.07], "Si114": [-3.89, 0.55, 0.11], "Si87": [-1.98, 1.36, -3.12], "N254": [-0.26, -1.58, 3.62], "Si112": [-2.06, 3.48, 0.0], "Si119": [4.05, 0.15, 0.22], "N147": [-1.72, -3.2, 1.86], "N165": [-0.65, 1.04, 3.95], "N238": [1.22, -3.44, 2.07], "Si97": [-3.83, -1.88, -0.49], "Si98": [3.81, -2.15, -0.49], "Si103": [-1.89, -5.31, -0.85], "Si106": [1.68, -5.45, -0.57], "N266": [0.49, -0.31, 5.86]}}, "change of HSE06's formation energy in a cell of twice the area, eV": 0.06, "higher_forms_without_the_electronic_search": {"r²SCAN": [{"eV_higher": 0.25, "net_spin_moment_mu_B": 0, "new_bonds_angstrom": {"Si90–N276": 1.87, "Si99–Si102": 2.35, "Si100–Si102": 2.34, "Si102–Si215": 2.49, "Si109–N276": 1.82, "Si110–N276": 1.85}, "broken_bonds_angstrom": {"Si90–Si102": 4.27, "Si102–Si109": 4.07, "Si102–Si110": 4.07, "Si187–N276": 3.27, "Si215–N276": 4.7}}, {"eV_higher": 0.31, "net_spin_moment_mu_B": 0, "new_bonds_angstrom": {"Si102–N276": 1.76, "Si110–N276": 1.78}, "broken_bonds_angstrom": {"Si102–Si110": 3.14, "Si215–N276": 3.59}}, {"eV_higher": 0.35, "net_spin_moment_mu_B": 0, "new_bonds_angstrom": {"Si102–N276": 1.74, "Si109–N276": 1.79, "Si215–N266": 2.15}, "broken_bonds_angstrom": {"Si102–Si109": 3.12, "Si215–N276": 3.83}}, {"eV_higher": 0.68, "net_spin_moment_mu_B": 0, "new_bonds_angstrom": {"Si87–Si114": 2.47, "Si99–N271": 1.71, "Si100–Si102": 2.4, "Si102–N276": 1.68}, "broken_bonds_angstrom": {"Si87–Si99": 3.79, "Si90–Si102": 3.44, "Si102–Si109": 3.56, "Si114–N271": 3.45}}]}}, {"charge": "+1", "formation_energy_eV": {"HSE06": 3.44, "HISS": 3.62, "r²SCAN": 3.64}, "in_HSE06": {"net_spin_moment_mu_B": 1, "atoms": [{"atom": "N276", "bonds_angstrom": {"Si187": 1.755, "Si102": 1.766, "Si110": 1.81}, "bond_angles_degrees": [91.0, 125.5, 143.0], "iao_charge": -1.03, "iao_charge_in_the_clean_stack": -1.11}, {"atom": "Si102", "bonds_angstrom": {"N276": 1.766, "Si100": 2.46, "Si90": 2.539, "Si99": 2.541}, "bond_angles_degrees": [96.6, 104.3, 105.8, 109.5, 112.8, 127.7], "iao_charge": 0.45, "iao_charge_in_the_clean_stack": -0.11}, {"atom": "Si100", "bonds_angstrom": {"Si88": 2.418, "Si102": 2.46, "Si116": 2.465, "Si119": 2.466}, "bond_angles_degrees": [93.1, 98.1, 110.8, 111.7, 112.8, 126.6], "iao_charge": -0.1, "iao_charge_in_the_clean_stack": -0.11}, {"atom": "Si99", "bonds_angstrom": {"Si114": 2.324, "Si87": 2.397, "Si112": 2.454, "Si102": 2.541}, "bond_angles_degrees": [92.1, 97.7, 100.9, 107.0, 121.0, 134.7], "iao_charge": -0.09, "iao_charge_in_the_clean_stack": -0.1}, {"atom": "Si109", "bonds_angstrom": {"N147": 1.741, "Si97": 2.344, "Si103": 2.366}, "bond_angles_degrees": [111.4, 114.7, 117.4], "iao_charge": 0.41, "iao_charge_in_the_clean_stack": 0.46}, {"atom": "Si110", "bonds_angstrom": {"N276": 1.81, "N238": 1.81, "Si106": 2.443, "Si98": 2.507}, "bond_angles_degrees": [86.1, 97.5, 102.6, 109.5, 129.2, 134.9], "iao_charge": 0.79, "iao_charge_in_the_clean_stack": 0.43}, {"atom": "Si215", "bonds_angstrom": {"N241": 1.592, "N165": 1.724, "N254": 1.736, "N266": 2.131}, "bond_angles_degrees": [85.0, 88.8, 101.8, 112.4, 124.9, 129.1], "iao_charge": 1.44, "iao_charge_in_the_clean_stack": 1.46}], "distances_across_the_defect_angstrom": {"N276–Si102": 1.77, "Si102–Si100": 2.46, "Si102–Si99": 2.54, "N276–Si100": 3.47, "Si100–Si99": 3.73, "N276–Si99": 3.88}, "new_bonds_angstrom": {"Si99–Si102": 2.54, "Si100–Si102": 2.46, "Si102–N276": 1.77, "Si110–N276": 1.81, "Si215–N266": 2.13}, "broken_bonds_angstrom": {"Si102–Si109": 3.53, "Si102–Si110": 3.18, "Si215–N276": 3.64}, "largest_move_of_a_host_atom_angstrom": {"within 5 Å": 1.69, "beyond": 0.34}, "hirshfeld_spins": {"Si109": 0.47}, "hyperfine_couplings_MHz": [{"atom": "Si109", "isotope": "Si-29", "isotropic": -285.5, "principal_values": [-413.9, -222.5, -220.0]}, {"atom": "Si115", "isotope": "Si-29", "isotropic": -52.6, "principal_values": [-60.2, -50.4, -47.2]}, {"atom": "Si113", "isotope": "Si-29", "isotropic": -39.4, "principal_values": [-50.4, -34.5, -33.3]}, {"atom": "Si102", "isotope": "Si-29", "isotropic": -40.6, "principal_values": [-44.9, -38.9, -38.0]}], "localised_orbitals": [{"eV": -0.07, "spin": "up", "filling": 1.0, "share_on_the_near_atoms": 0.52, "largest_shares": {"Si109": 0.36, "Si97": 0.06}}], "included_correction_for_periodic_images_eV": 0.04, "near_atoms_angstrom": {"Si102": [0.14, -0.54, -0.66], "N276": [0.46, -1.78, 0.56], "Si99": [-1.78, 1.12, -0.7], "Si100": [1.95, 1.12, -0.64], "Si187": [-0.12, -2.45, 2.07], "Si90": [-0.05, -1.77, -2.87], "Si110": [1.67, -3.12, 0.4], "H166": [-1.49, 0.91, 3.38], "Si109": [-2.09, -3.2, 0.0], "Si215": [0.64, -0.08, 3.77], "N147": [-1.65, -3.06, 1.68], "Si88": [1.97, 1.32, -3.05], "Si87": [-1.97, 1.34, -3.08], "Si116": [1.75, 3.51, -0.09], "Si114": [-3.89, 0.54, 0.1], "N241": [2.13, 0.19, 3.29], "N254": [-0.2, -1.59, 3.59], "Si112": [-2.06, 3.46, 0.0], "Si119": [4.04, 0.12, 0.21], "N165": [-0.67, 1.03, 3.95], "N238": [1.21, -3.58, 2.09], "Si97": [-3.98, -1.91, -0.51], "Si98": [3.84, -2.19, -0.46], "Si106": [1.64, -5.37, -0.56], "Si103": [-2.03, -5.41, -0.85], "N266": [0.49, -0.31, 5.89]}}, "change of HSE06's formation energy in a cell of twice the area, eV": 0.05, "higher_forms_without_the_electronic_search": {"r²SCAN": [{"eV_higher": 0.3, "net_spin_moment_mu_B": 1, "new_bonds_angstrom": {"Si102–N276": 1.81}}, {"eV_higher": 0.42, "net_spin_moment_mu_B": 1, "new_bonds_angstrom": {"Si87–Si114": 2.47, "Si99–N271": 1.72, "Si100–Si102": 2.41, "Si102–N276": 1.72}, "broken_bonds_angstrom": {"Si87–Si99": 3.78, "Si90–Si102": 3.23, "Si102–Si109": 3.41, "Si114–N271": 3.44}}]}}, {"charge": "0", "formation_energy_eV": {"HSE06": 3.94, "HISS": 4.38, "r²SCAN": 3.73}, "in_HSE06": {"net_spin_moment_mu_B": 0, "atoms": [{"atom": "N276", "bonds_angstrom": {"Si187": 1.77, "Si102": 1.801, "Si215": 1.82}, "bond_angles_degrees": [85.6, 97.5, 162.5], "iao_charge": -1.09, "iao_charge_in_the_clean_stack": -1.11}, {"atom": "Si102", "bonds_angstrom": {"N276": 1.801, "Si110": 2.365, "Si109": 2.37, "Si90": 2.506}, "bond_angles_degrees": [93.4, 93.9, 97.6, 101.3, 104.3, 156.5], "iao_charge": 0.36, "iao_charge_in_the_clean_stack": -0.11}, {"atom": "Si100", "bonds_angstrom": {"Si116": 2.374, "Si88": 2.402, "Si119": 2.517}, "bond_angles_degrees": [102.5, 110.2, 117.7], "iao_charge": -0.04, "iao_charge_in_the_clean_stack": -0.11}, {"atom": "Si99", "bonds_angstrom": {"Si112": 2.342, "Si114": 2.349, "Si87": 2.373}, "bond_angles_degrees": [95.3, 105.2, 105.6], "iao_charge": -0.15, "iao_charge_in_the_clean_stack": -0.1}], "distances_across_the_defect_angstrom": {"N276–Si102": 1.8, "N276–Si99": 3.56, "Si102–Si99": 3.64, "Si100–Si99": 3.71, "N276–Si100": 3.74, "Si102–Si100": 3.76}, "new_bonds_angstrom": {"Si102–N276": 1.8}, "largest_move_of_a_host_atom_angstrom": {"within 5 Å": 0.73, "beyond": 0.32}, "localised_orbitals": [{"eV": -0.52, "spin": "both", "filling": 1.0, "share_on_the_near_atoms": 0.4, "largest_shares": {"Si99": 0.07, "Si109": 0.07, "N276": 0.06, "Si102": 0.06}}, {"eV": 0.92, "spin": "both", "filling": 0.0, "share_on_the_near_atoms": 0.68, "largest_shares": {"Si100": 0.29, "Si99": 0.17, "Si105": 0.06, "Si119": 0.06}}], "included_correction_for_periodic_images_eV": 0.0, "near_atoms_angstrom": {"N276": [-0.13, -1.04, 1.34], "Si102": [-0.05, -1.79, -0.3], "Si99": [-1.77, 1.39, -0.67], "Si100": [1.94, 1.38, -0.61], "Si215": [0.33, -0.28, 2.92], "Si90": [-0.03, -1.84, -2.8], "Si187": [-0.32, -2.54, 2.26], "Si109": [-1.97, -3.13, 0.03], "Si110": [1.68, -3.29, 0.32], "N241": [1.93, -0.03, 3.19], "Si88": [1.91, 1.35, -3.01], "Si114": [-3.83, 0.59, 0.13], "Si87": [-1.97, 1.38, -3.04], "H166": [-1.64, 0.96, 3.42], "N165": [-0.69, 0.92, 3.77], "Si119": [3.96, 0.15, 0.25], "Si116": [1.78, 3.7, -0.12], "Si112": [-2.13, 3.61, -0.02]}}, "change of HSE06's formation energy in a cell of twice the area, eV": -0.08, "higher_forms_without_the_electronic_search": {"HSE06": [{"eV_higher": 0.05, "net_spin_moment_mu_B": 0, "new_bonds_angstrom": {"Si99–N276": 1.83, "Si100–N276": 1.86, "Si102–N276": 1.85}, "broken_bonds_angstrom": {"Si187–N276": 3.74, "Si215–N276": 3.68}}], "r²SCAN": [{"eV_higher": 0.13, "net_spin_moment_mu_B": 0, "new_bonds_angstrom": {"Si99–N276": 1.83, "Si100–N276": 1.86, "Si102–N276": 1.86}, "broken_bonds_angstrom": {"Si187–N276": 3.74, "Si215–N276": 3.67}}, {"eV_higher": 0.42, "net_spin_moment_mu_B": 0, "new_bonds_angstrom": {"Si100–Si102": 2.63, "Si102–N276": 1.75, "Si109–N276": 1.79}, "broken_bonds_angstrom": {"Si102–Si109": 3.14, "Si215–N276": 3.67}}, {"eV_higher": 0.55, "net_spin_moment_mu_B": 0, "new_bonds_angstrom": {"Si99–Si102": 2.52, "Si100–Si102": 2.43, "Si102–N276": 1.77, "Si110–N276": 1.82}, "broken_bonds_angstrom": {"Si102–Si109": 3.34, "Si102–Si110": 3.19, "Si215–N276": 3.36}}, {"eV_higher": 0.67, "net_spin_moment_mu_B": 0, "new_bonds_angstrom": {"Si87–Si114": 2.51, "Si99–N271": 1.72, "Si102–N276": 1.81}, "broken_bonds_angstrom": {"Si87–Si99": 3.75, "Si114–N271": 3.41}}]}}, {"charge": "−1", "formation_energy_eV": {"HSE06": 4.73, "HISS": 5.38, "r²SCAN": 4.31}, "in_HSE06": {"net_spin_moment_mu_B": 1, "atoms": [{"atom": "N276", "bonds_angstrom": {"Si187": 1.762, "Si102": 1.796, "Si215": 1.801}, "bond_angles_degrees": [86.3, 98.7, 162.5], "iao_charge": -1.09, "iao_charge_in_the_clean_stack": -1.11}, {"atom": "Si102", "bonds_angstrom": {"N276": 1.796, "Si110": 2.379, "Si109": 2.38, "Si90": 2.511}, "bond_angles_degrees": [92.5, 93.8, 96.4, 99.9, 102.7, 160.0], "iao_charge": 0.38, "iao_charge_in_the_clean_stack": -0.11}, {"atom": "Si100", "bonds_angstrom": {"Si116": 2.389, "Si88": 2.407, "Si119": 2.46}, "bond_angles_degrees": [99.3, 109.3, 115.7], "iao_charge": -0.14, "iao_charge_in_the_clean_stack": -0.11}, {"atom": "Si99", "bonds_angstrom": {"Si114": 2.336, "Si112": 2.371, "Si87": 2.384}, "bond_angles_degrees": [91.8, 100.4, 101.6], "iao_charge": -0.25, "iao_charge_in_the_clean_stack": -0.1}], "distances_across_the_defect_angstrom": {"N276–Si102": 1.8, "N276–Si99": 3.44, "Si102–Si99": 3.45, "Si102–Si100": 3.62, "Si100–Si99": 3.63, "N276–Si100": 3.65}, "new_bonds_angstrom": {"Si102–N276": 1.8}, "largest_move_of_a_host_atom_angstrom": {"within 5 Å": 0.77, "beyond": 0.33}, "hirshfeld_spins": {"Si100": 0.41, "Si99": 0.14, "Si119": 0.06}, "hyperfine_couplings_MHz": [{"atom": "Si100", "isotope": "Si-29", "isotropic": -312.9, "principal_values": [-413.2, -264.1, -261.5]}, {"atom": "Si99", "isotope": "Si-29", "isotropic": -261.8, "principal_values": [-285.8, -250.3, -249.1]}, {"atom": "Si114", "isotope": "Si-29", "isotropic": -40.8, "principal_values": [-47.5, -39.4, -35.4]}, {"atom": "Si105", "isotope": "Si-29", "isotropic": -37.8, "principal_values": [-46.8, -35.3, -31.1]}], "localised_orbitals": [{"eV": 0.27, "spin": "down", "filling": 1.0, "share_on_the_near_atoms": 0.44, "largest_shares": {"Si99": 0.15, "Si100": 0.08, "Si104": 0.04, "Si112": 0.04}}, {"eV": 0.7, "spin": "up", "filling": 1.0, "share_on_the_near_atoms": 0.66, "largest_shares": {"Si100": 0.23, "Si99": 0.19, "Si105": 0.06, "Si114": 0.06}}, {"eV": 1.65, "spin": "down", "filling": 0.0, "share_on_the_near_atoms": 0.57, "largest_shares": {"Si100": 0.23, "Si99": 0.1, "Si119": 0.05, "Si105": 0.04}}], "included_correction_for_periodic_images_eV": 0.08, "near_atoms_angstrom": {"N276": [-0.13, -1.03, 1.36], "Si102": [-0.06, -1.72, -0.3], "Si99": [-1.71, 1.29, -0.62], "Si100": [1.91, 1.3, -0.56], "Si215": [0.33, -0.28, 2.93], "Si90": [-0.04, -1.83, -2.8], "Si187": [-0.32, -2.53, 2.26], "Si110": [1.66, -3.25, 0.31], "Si109": [-1.97, -3.1, 0.02], "N241": [1.92, -0.04, 3.22], "Si88": [1.91, 1.35, -2.97], "Si87": [-1.99, 1.39, -2.99], "Si114": [-3.84, 0.63, 0.08], "H166": [-1.64, 0.97, 3.41], "N165": [-0.69, 0.92, 3.78], "Si119": [3.96, 0.19, 0.23], "Si116": [1.77, 3.65, -0.12], "Si112": [-2.14, 3.55, -0.04]}}, "change of HSE06's formation energy in a cell of twice the area, eV": -0.02, "higher_forms_without_the_electronic_search": {"r²SCAN": [{"eV_higher": 0.52, "net_spin_moment_mu_B": 1, "new_bonds_angstrom": {"Si87–Si114": 2.51, "Si99–N271": 1.78, "Si102–N276": 1.81}, "broken_bonds_angstrom": {"Si87–Si99": 3.89, "Si114–N271": 3.28}}]}}, {"charge": "−2", "formation_energy_eV": {"HSE06": 6.03, "HISS": 7.08, "r²SCAN": 5.36}, "in_HSE06": {"net_spin_moment_mu_B": 0, "atoms": [{"atom": "N276", "bonds_angstrom": {"Si187": 1.742, "Si215": 1.757, "Si102": 1.788}, "bond_angles_degrees": [88.0, 106.3, 154.7], "iao_charge": -1.12, "iao_charge_in_the_clean_stack": -1.11}, {"atom": "Si102", "bonds_angstrom": {"N276": 1.788, "Si110": 2.443, "Si109": 2.571, "Si90": 2.626}, "bond_angles_degrees": [83.7, 87.0, 88.1, 91.4, 95.1, 168.5], "iao_charge": 0.4, "iao_charge_in_the_clean_stack": -0.11}, {"atom": "Si100", "bonds_angstrom": {"Si88": 2.431, "Si119": 2.446, "Si116": 2.53}, "bond_angles_degrees": [93.0, 106.8, 108.0], "iao_charge": -0.14, "iao_charge_in_the_clean_stack": -0.11}, {"atom": "Si99", "bonds_angstrom": {"Si114": 2.31, "Si87": 2.383, "Si112": 2.385}, "bond_angles_degrees": [91.5, 100.0, 101.9], "iao_charge": -0.29, "iao_charge_in_the_clean_stack": -0.1}], "distances_across_the_defect_angstrom": {"N276–Si102": 1.79, "Si102–Si100": 2.78, "Si102–Si99": 3.19, "N276–Si100": 3.33, "N276–Si99": 3.44, "Si100–Si99": 3.55}, "new_bonds_angstrom": {"Si102–N276": 1.79}, "largest_move_of_a_host_atom_angstrom": {"within 5 Å": 1.11, "beyond": 0.32}, "localised_orbitals": [{"eV": 1.08, "spin": "both", "filling": 1.0, "share_on_the_near_atoms": 0.6, "largest_shares": {"Si99": 0.18, "Si100": 0.11, "Si109": 0.06, "Si105": 0.05}}], "included_correction_for_periodic_images_eV": 0.32, "near_atoms_angstrom": {"Si102": [0.16, -1.28, -0.26], "N276": [-0.08, -0.91, 1.47], "Si100": [1.77, 0.96, -0.57], "Si99": [-1.77, 1.25, -0.62], "Si215": [0.36, -0.23, 3.03], "Si187": [-0.31, -2.44, 2.27], "Si90": [-0.02, -1.86, -2.82], "Si109": [-1.82, -2.91, -0.05], "Si110": [1.64, -3.14, 0.28], "Si88": [1.9, 1.28, -2.97], "Si116": [1.68, 3.45, -0.1], "Si87": [-2.01, 1.35, -2.99], "N241": [1.96, 0.01, 3.34], "Si114": [-3.89, 0.63, 0.05], "H166": [-1.62, 0.96, 3.47], "Si119": [3.96, 0.18, 0.21], "N165": [-0.68, 0.96, 3.84], "Si112": [-2.17, 3.53, -0.06]}}, "change of HSE06's formation energy in a cell of twice the area, eV": -0.07, "higher_forms_without_the_electronic_search": {"r²SCAN": [{"eV_higher": 0.57, "net_spin_moment_mu_B": 0, "new_bonds_angstrom": {"Si87–Si114": 2.51, "Si99–N271": 1.86, "Si102–N276": 1.79}, "broken_bonds_angstrom": {"Si87–Si99": 4.07, "Si90–Si102": 2.65, "Si114–N271": 3.17}}]}}], "charges_tried_and_not_held": {"r²SCAN": {"+4": "a hole lay in the stack's own filled states, wholly or in part", "+3": "a hole lay in the stack's own filled states, wholly or in part", "−3": "an electron lay in the stack's own empty states, wholly or in part", "−4": "an electron lay in the stack's own empty states, wholly or in part"}}, "agreement_of_the_functionals": {"formation_energies_of_one_sign": "5 of 5"}, "run_times": ["r²SCAN relaxation in our DFT code, 53 runs (279 to 280 atoms): 68 to 1,047 s each on 16 vCPUs (AMD EPYC, AMD EPYC 9755, Intel Xeon).", "search of the defect's forms with the learned potential PET-MAD, 2 runs (279 atoms): 523 to 1,001 s each on 16 vCPUs (AMD EPYC, Intel Xeon).", "r²SCAN single point with a search for lower states in our DFT code, 6 runs (279 to 280 atoms): 126 to 475 s each on 16 vCPUs (AMD EPYC, AMD EPYC 9755, Intel Xeon).", "r²SCAN rough single points on the proposed forms in our DFT code, 6 runs (279 atoms): 76 to 293 s each on 16 vCPUs (AMD EPYC, Intel Xeon).", "relaxations with a learned potential, and not DFT, 10 runs (279 atoms): 8 to 15 s each on one shared H100.", "HSE06 relaxation in our DFT code, 8 runs (279 to 280 atoms): 313 to 1,872 s each on 16 vCPUs (AMD EPYC, Intel Xeon, Intel Xeon 6975P-C).", "HSE06 single point with a search for lower states in our DFT code (280 atoms): 31 s on one H200.", "HSE06 single point with a search for lower states in our DFT code, 11 runs (279 atoms): 541 to 2,257 s each on 32 vCPUs (AMD EPYC, Intel Xeon).", "HISS single point with a search for lower states in our DFT code, 5 runs (279 atoms): 553 to 1,611 s each on 32 vCPUs (AMD EPYC, Intel Xeon).", "HISS single point with a search for lower states in our DFT code (280 atoms): 64 s on one H200.", "TASK single point with a search for lower states in our DFT code, 6 runs (279 to 280 atoms): 109 to 400 s each on 16 vCPUs (AMD EPYC).", "HSE06 relaxation in our DFT code (560 atoms): 37 s on one H200.", "HSE06 relaxation in our DFT code, 5 runs (559 atoms): 38 to 95 s each on one H100."]}